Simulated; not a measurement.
{"material": "amorphous ZrSiO₄", "defect": "interstitial Cu", "method": "These results are calculated by density functional theory, in the hybrid HSE06 unless a key names another functional. The film is modelled by 6 periodic cells, with no surface, which were chosen from 8 for a low energy, a wide gap and few dangling bonds. First the learned potential PET-MAD-S 1.6 quenched them from the melt at about 70 K/ps, with springs to keep hot anions from pairing. r²SCAN then aged each by keeping whichever of over 100 local disturbances lowered it, and r²SCAN+rVV10 relaxed it to zero stress. Plain r²SCAN then relaxed its atoms once more. Each site is a random hollow of a cell. The film only relaxes about the defect, and isn't melted or annealed with it, so an impurity that was there during growth may be bonded otherwise. The search can move the defect by a bond or more, and to another place at each charge. Our plane-wave PAW DFT code relaxed each charge at fixed volume and spin, first in r²SCAN (500 eV) from distorted starts and from the neighbouring charges' structures, and then in HSE06 (450 eV) from the best of those, at Γ. Spin–orbit coupling and zero-point motion are left out. Charged cells have Kumagai and Oba's correction, and vertical levels that of Gake et al., both in our own code, with the film's dielectric constants from perturbation theory in r²SCAN, at Γ in one to three of its cells.", "known_error": "In our tests, mostly on vacancies, H and main-group guests in oxides and nitrides, a site's thermodynamic level in HSE06 moved by 0.05 eV in VASP at the same structures (root mean square), by 0.2 in a cell four times as large, and by 0.2 with 60% more starts, which moved a mean of six sites by 0.1. Most hardly moved, and a few by 1 eV or more. Those starts moved HSE06's vertical levels by 0.4 eV, and formation energies in both HSE06 and r²SCAN by 0.2, apart from two sites in Si₃N₄. Where we compared them, HSE06's gaps of such cells lay from about 1.5 eV under measured ones (SiO₂ and AlN) to about 1 over (Nb₂O₅), so whether a level near an edge is in a real film's gap isn't settled.", "check_against_measurements": "In HSE06, eleven vertical levels in amorphous oxides were 0.9 eV from measured absorption, photoemission and detrapping energies (root mean square), which misses our bar of 0.6, though an absorption also has the attraction that these leave out. The error in a change was 1.2 eV, against 2.1 for predicting none. HSE06's thermodynamic levels in two silicate glasses failed against redox potentials in melts: under 80% of pairs were in order, and changes were worse than predicting none. A melt compensates each charge and these cells don't, and the errors follow the defect's charge, by about 1 eV for each unit.", "definitions": "A level is the Fermi level at which two relaxed charges are equal in energy, whatever barrier lies between them. A vertical level keeps the atoms of its first charge, and has no attraction between electron and hole. Each method's edges are its own highest filled and lowest empty levels of the same cell with nothing added. They can be tail states, and they and the film's own traps can lie on the miscoordinated atoms that a fast quench leaves. U is the level at which a charge gains an electron less that at which it loses one. It is given only at sites where every carrier is on or beside the defect, and the spin on the Cu changes in both steps with no bond between anions made or broken, so its mean needn't be the difference of the mean levels. A carrier counts as spread if under about half of it lies in a sphere of 15 atoms' volume. So small a cell can't hold a shallow, hydrogen-like state. A state with no unpaired electron is spin-restricted. Each method has its own state of each charge, which is the lowest that it found, except that one with a spread carrier has to be 0.7 eV lower to count, and one with a carrier trapped elsewhere 0.5 eV. Charges that weren't tried can be lower, as the film itself can trap further carriers. A bond is any contact within 0.45 Å of the covalent radii's sum that no third atom bridges at over 80°. Formation energies have the Fermi level at the method's own valence edge, and exchange atoms with fcc Cu. They leave out what the glass itself gained, where undoing the defect shows a gain. If the Cu held all the change, its formal valence would be the charge. An atom's spin or share is that in its Voronoi cell.", "charges_tried": ["+3", "+2", "+1", "0", "−1"], "site": "5 of 6", "place_angstrom": [1.97, 4.17, 10.43], "the_host_cells_atoms_by_number_of_bonds_in_r2scan": {"O": {"2": 34, "3": 36, "4": 2}, "Si": {"4": 16, "5": 2}, "Zr": {"5": 5, "6": 8, "7": 3, "8": 2}}, "structure_before_relaxing_made_from_the_r2scan_host": {"lattice_angstrom": [[11.803, -0.205, 0.02], [-0.202, 11.29, 0.054], [0.018, 0.055, 11.088]], "positions_angstrom": {"O1": [4.84, 5.66, 4.87], "O2": [3.04, 10.7, 7.77], "O3": [6.92, 8.67, 2.44], "O4": [7.75, 3.06, 1.81], "O5": [8.9, 2.7, 4.24], "O6": [6.62, 10.91, 5.34], "O7": [11.42, 4.5, 10.16], "O8": [1.6, 6.0, 0.35], "O9": [10.36, 0.57, 4.8], "O10": [9.71, 6.46, 0.41], "O11": [6.8, 9.79, 11.01], "O12": [1.65, 3.48, 7.23], "O13": [2.8, 0.0, 2.19], "O14": [5.56, 0.78, 7.35], "O15": [2.53, 6.04, 6.78], "O16": [4.6, 2.65, 2.06], "O17": [0.1, 8.46, 0.09], "O18": [9.66, 9.51, 0.78], "O19": [3.45, 1.85, 8.62], "O20": [-0.08, 5.3, 6.83], "O21": [6.94, 4.26, 6.98], "O22": [9.38, 7.53, 2.69], "O23": [0.31, 4.27, 1.89], "O24": [11.56, 6.36, 2.24], "O25": [3.39, 4.48, 8.83], "O26": [10.3, 9.24, 7.21], "O27": [2.0, 6.81, 2.85], "O28": [7.68, 6.57, 7.93], "O29": [9.44, 4.84, 2.73], "O30": [5.14, 10.77, 2.9], "O31": [6.4, 9.01, 8.49], "O32": [1.45, 2.07, 1.13], "O33": [4.17, 3.37, 6.58], "O34": [1.29, 8.64, 7.42], "O35": [7.67, 7.07, 4.68], "O36": [1.55, 6.72, 8.95], "O37": [10.91, 10.2, 9.64], "O38": [3.96, 11.21, 5.28], "O39": [0.97, 7.35, 5.25], "O40": [2.26, 9.11, 3.93], "O41": [5.67, 1.91, 4.82], "O42": [4.54, 7.78, 3.48], "O43": [0.74, 11.01, 5.52], "O44": [7.66, 1.37, 10.82], "O45": [4.85, 11.05, 9.63], "O46": [0.52, 0.98, 3.12], "O47": [11.47, 2.11, 9.38], "O48": [3.8, 9.2, 0.56], "O49": [2.64, 4.49, 2.29], "O50": [7.05, 4.51, 3.92], "O51": [8.62, 11.03, 8.54], "O52": [10.36, 7.45, 4.99], "O53": [7.32, 6.33, 1.58], "O54": [0.27, 10.95, 0.82], "O55": [6.78, 4.69, 9.61], "O56": [3.39, 8.17, 6.28], "O57": [9.96, 2.01, 0.9], "O58": [9.12, 4.36, 8.5], "O59": [11.32, 9.68, 3.53], "O60": [10.05, 2.44, 6.69], "O61": [8.86, 8.61, 9.33], "O62": [8.16, 0.5, 2.21], "O63": [6.96, 7.34, 10.33], "O64": [5.2, 5.21, 2.16], "O65": [3.73, 7.69, 8.8], "O66": [4.67, 6.9, 11.0], "O67": [8.72, 9.48, 4.32], "O68": [11.48, 2.94, 4.62], "O69": [10.67, 6.86, 8.58], "O70": [4.23, 4.42, 11.19], "O71": [2.75, 2.14, 4.15], "O72": [1.81, 4.79, 4.79], "Si73": [9.73, 9.84, 8.59], "Si74": [7.65, 4.94, 8.26], "Si75": [3.2, 3.25, 7.83], "Si76": [4.25, 0.46, 8.34], "Si77": [2.5, 7.51, 7.68], "Si78": [9.95, 6.15, 1.97], "Si79": [5.6, 0.52, 5.74], "Si80": [1.34, 0.57, 1.73], "Si81": [8.29, 3.77, 3.19], "Si82": [4.1, 4.13, 1.69], "Si83": [11.12, 9.65, 0.08], "Si84": [11.67, -0.24, 4.31], "Si85": [10.16, 2.16, 5.12], "Si86": [7.5, 7.87, 8.85], "Si87": [8.97, 7.92, 4.28], "Si88": [8.39, 1.69, 1.14], "Si89": [1.3, 5.62, 1.9], "Si90": [1.41, 4.88, 6.36], "Zr91": [2.38, 10.02, 6.02], "Zr92": [6.99, 11.2, 9.65], "Zr93": [3.08, 6.81, 4.72], "Zr94": [0.36, 8.09, 3.58], "Zr95": [11.3, 7.53, 6.87], "Zr96": [6.24, 6.6, 3.38], "Zr97": [5.0, 8.76, 10.14], "Zr98": [8.11, 8.26, 0.83], "Zr99": [10.86, 3.55, 8.13], "Zr100": [7.22, 10.44, 3.47], "Zr101": [1.23, 3.14, 3.44], "Zr102": [3.76, 9.4, 2.48], "Zr103": [5.73, 3.96, 5.52], "Zr104": [11.62, 2.78, 11.2], "Zr105": [4.21, 1.22, 3.32], "Zr106": [3.13, 5.95, 10.06], "Zr107": [11.59, 6.54, 10.23], "Zr108": [6.14, 5.48, 0.19], "Cu109": [1.97, 4.17, 10.43]}}, "gap_in_hse06_ev": 5.63, "gap_in_r2scan_ev": 4.43, "levels": [{"charges": "+3/+2", "above_valence_edge_in_hse06_ev": 0.48, "below_conduction_edge_in_hse06_ev": 5.15, "above_valence_edge_in_r2scan_ev": -0.28, "notes_on_hse06": ["Here a carrier lies mainly on the film's atoms beyond the defect's first neighbours at charge +3, in a trap that the film has anyway or that the defect made."]}, {"charges": "+2/+1", "above_valence_edge_in_hse06_ev": 1.59, "below_conduction_edge_in_hse06_ev": 4.04, "above_valence_edge_in_r2scan_ev": 0.89}, {"charges": "+1/0", "above_valence_edge_in_hse06_ev": 4.99, "below_conduction_edge_in_hse06_ev": 0.64, "above_valence_edge_in_r2scan_ev": 4.03}, {"charges": "0/−1", "above_valence_edge_in_hse06_ev": 4.55, "below_conduction_edge_in_hse06_ev": 1.08, "above_valence_edge_in_r2scan_ev": 3.63}, {"charges": "+1/−1", "above_valence_edge_in_hse06_ev": 4.77, "below_conduction_edge_in_hse06_ev": 0.86, "above_valence_edge_in_r2scan_ev": 3.83}], "vertical_levels": [{"from_charge": "+2", "to_charge": "+1", "above_valence_edge_in_hse06_ev": 3.13, "below_conduction_edge_in_hse06_ev": 2.5}, {"from_charge": "+1", "to_charge": "+2", "above_valence_edge_in_hse06_ev": -0.25, "below_conduction_edge_in_hse06_ev": 5.88, "notes_on_hse06": ["Here it lies within the valence band."]}, {"from_charge": "0", "to_charge": "+1", "above_valence_edge_in_hse06_ev": 3.12, "below_conduction_edge_in_hse06_ev": 2.51}, {"from_charge": "−1", "to_charge": "0", "above_valence_edge_in_hse06_ev": 3.18, "below_conduction_edge_in_hse06_ev": 2.45}], "u_by_charge_in_hse06_ev": {"+1": 3.4, "0": -0.44}, "states_in_hse06": [{"charge": "+3", "unpaired_electrons": 2, "carriers": "some trapped elsewhere in the film", "lowest_of_the_charges_tried_at_fermi_levels": "below 0.48 eV", "formation_energy_in_r2scan_ev": -1.87, "correction_included_in_hse06_ev": 1.92, "bonds_of_the_added_Cu": "O at 1.90, O at 1.96, O at 2.01, O at 2.06 Å", "atoms_with_most_spin": [{"atom": "Cu109", "spin": 0.75}, {"atom": "O47", "spin": 0.75, "from_the_added_atom_angstrom": 3.4, "bonds": "Zr at 2.08, Zr at 2.11 Å"}, {"atom": "O7", "spin": 0.26, "from_the_added_atom_angstrom": 3.8, "bonds": "Zr at 1.99, Zr at 2.19, Zr at 2.35 Å"}], "other_minima": [{"uncorrected_energy_over_this_in_hse06_ev": 0.23, "unpaired_electrons": 2}], "unpaired_electrons_tried_in_either_method": [0, 2], "starts": {"HSE06": 3, "r²SCAN": 17}, "largest_force_ev_per_angstrom": 0.044, "relaxed_positions_of_atoms_that_moved_over_0.15_angstrom": {"O7": [11.45, 4.33, 10.08], "O9": [10.45, 0.59, 4.6], "O10": [9.81, 6.28, 0.41], "O16": [4.59, 2.7, 2.24], "O17": [0.04, 8.43, -0.08], "O23": [0.4, 4.15, 1.86], "O25": [3.08, 4.17, 9.07], "O32": [1.67, 1.94, 0.62], "O33": [4.23, 3.42, 6.72], "O43": [0.83, 11.1, 5.31], "O46": [0.6, 1.11, 2.85], "O47": [11.68, 2.3, 9.33], "O48": [3.86, 9.06, 0.63], "O59": [11.46, 9.72, 3.35], "O66": [4.69, 6.73, 10.9], "O70": [3.95, 4.23, 11.29], "Si80": [1.47, 0.56, 1.53], "Si84": [11.78, -0.17, 4.08], "Zr99": [10.75, 3.6, 7.96], "Zr101": [1.29, 3.22, 3.64], "Zr104": [11.59, 2.8, 11.36], "Cu109": [3.05, 2.79, 10.45]}}, {"charge": "+2", "unpaired_electrons": 1, "carriers": "on or beside the defect", "lowest_of_the_charges_tried_at_fermi_levels": "above 0.48 eV and below 1.59 eV", "formation_energy_in_r2scan_ev": -2.15, "correction_included_in_hse06_ev": 0.97, "bonds_of_the_added_Cu": "O at 1.90, O at 1.95, O at 1.98, O at 2.09 Å", "atoms_with_most_spin": [{"atom": "Cu109", "spin": 0.75}], "other_minima": [{"uncorrected_energy_over_this_in_hse06_ev": 0.24, "unpaired_electrons": 1}], "unpaired_electrons_tried_in_either_method": [1], "starts": {"HSE06": 2, "r²SCAN": 12}, "largest_force_ev_per_angstrom": 0.031, "relaxed_positions_of_atoms_that_moved_over_0.15_angstrom": {"O9": [10.46, 0.61, 4.61], "O23": [0.43, 4.15, 1.87], "O25": [3.07, 4.16, 9.07], "O32": [1.69, 1.96, 0.62], "O33": [4.25, 3.43, 6.73], "O43": [0.84, 11.11, 5.32], "O46": [0.6, 1.12, 2.86], "O48": [3.86, 9.06, 0.61], "O49": [2.67, 4.54, 2.44], "O59": [11.46, 9.73, 3.38], "O66": [4.69, 6.74, 10.91], "O70": [3.98, 4.23, 11.28], "Si80": [1.47, 0.6, 1.52], "Si84": [11.78, -0.15, 4.09], "Zr101": [1.27, 3.24, 3.6], "Cu109": [3.05, 2.79, 10.47]}}, {"charge": "+1", "unpaired_electrons": 0, "carriers": "on or beside the defect", "lowest_of_the_charges_tried_at_fermi_levels": "above 1.59 eV and below 4.77 eV", "formation_energy_in_r2scan_ev": -1.25, "correction_included_in_hse06_ev": 0.33, "bonds_of_the_added_Cu": "O at 1.86, O at 1.89 Å", "unpaired_electrons_tried_in_either_method": [0, 2], "starts": {"HSE06": 2, "r²SCAN": 14}, "largest_force_ev_per_angstrom": 0.016, "relaxed_positions_of_atoms_that_moved_over_0.15_angstrom": {"O2": [2.98, 10.85, 7.73], "O19": [3.55, 1.93, 8.72], "O25": [3.54, 4.57, 8.8], "O32": [1.5, 1.91, 0.77], "O43": [0.81, 11.1, 5.41], "O46": [0.53, 1.07, 2.99], "Zr101": [1.27, 3.23, 3.61], "Cu109": [2.63, 1.93, 10.37]}}, {"charge": "0", "unpaired_electrons": 1, "carriers": "on or beside the defect", "formation_energy_in_r2scan_ev": 2.77, "bonds_of_the_added_Cu": "O at 2.05, O at 2.21, O at 2.27 Å", "atoms_with_most_spin": [{"atom": "Cu109", "spin": 0.38}, {"atom": "Zr106", "spin": 0.16, "from_the_added_atom_angstrom": 3.0, "bonds": "O at 1.97, O at 2.04, O at 2.06, O at 2.09, O at 2.24, O at 2.36 Å"}], "unpaired_electrons_tried_in_either_method": [1], "starts": {"HSE06": 1, "r²SCAN": 16}, "largest_force_ev_per_angstrom": 0.04, "relaxed_positions_of_atoms_that_moved_over_0.15_angstrom": {"O2": [2.96, 10.9, 7.76], "O7": [11.25, 4.54, 10.16], "O12": [1.81, 3.58, 7.34], "O19": [3.62, 2.0, 8.73], "O25": [3.86, 4.66, 8.62], "O32": [1.5, 1.98, 0.98], "O33": [4.2, 3.24, 6.46], "Si75": [3.39, 3.36, 7.81], "Zr106": [3.08, 5.81, 10.01], "Cu109": [2.62, 2.91, 10.56]}}, {"charge": "−1", "unpaired_electrons": 0, "carriers": "on or beside the defect", "lowest_of_the_charges_tried_at_fermi_levels": "above 4.77 eV", "formation_energy_in_r2scan_ev": 6.41, "correction_included_in_hse06_ev": -0.03, "bonds_of_the_added_Cu": "O at 2.33, O at 2.38, O at 2.41, Zr at 2.65, Zr at 2.67 Å", "unpaired_electrons_tried_in_either_method": [0], "starts": {"HSE06": 1, "r²SCAN": 17}, "largest_force_ev_per_angstrom": 0.024, "relaxed_positions_of_atoms_that_moved_over_0.15_angstrom": {"O2": [2.99, 10.87, 7.75], "O7": [11.23, 4.59, 10.16], "O12": [1.82, 3.56, 7.27], "O16": [4.66, 2.69, 2.22], "O19": [3.64, 1.96, 8.69], "O25": [3.9, 4.65, 8.55], "O33": [4.21, 3.21, 6.44], "O47": [11.31, 2.19, 9.34], "O57": [10.09, 1.94, 0.95], "O58": [9.08, 4.47, 8.33], "O65": [3.7, 7.98, 8.73], "O66": [4.56, 6.72, 10.81], "O70": [4.38, 4.22, 11.2], "Si75": [3.38, 3.33, 7.79], "Zr104": [11.67, 2.9, 11.1], "Zr106": [3.01, 5.57, 10.04], "Cu109": [2.44, 3.0, 10.46]}}]}